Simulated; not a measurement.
{"formula": "GaTe", "space_group": "C2/m", "property": "the band gap as a Kohn–Sham gap plus an explicit derivative discontinuity", "method": {"name": "the GLLB-SC potential, starting from the crystal as relaxed in r²SCAN+rVV10", "program": "GPAW 26.7.0", "run_in": "GLLB-SC", "in_general": "Kuisma and colleagues' potential (2010) models exact exchange, and jumps when an electron is added. It runs self-consistently on the ground state's structure, in any antiferromagnetic order, without spin–orbit coupling. Against measured gaps (Tran and Blaha's list, 2017), at measured cells, ours err by 0.35 eV without bias for 29 common s–p semiconductors. They average 0.8 eV too high for 19 wide-gap insulators, and 0.9 too low for four copper(I) compounds. GPAW gives the levels and the discontinuity, and our own scripts find the band edges. Any check in JDFTx uses pseudopotentials from an atomic solver of our own, since it can't read GPAW's files."}, "values": {"band_gap_in_GLLB-SC_in_eV": 1.63, "excess_of_the_least_direct_gap_over_the_band_gap_in_GLLB-SC_in_eV": 0.02}, "structure": {"cell": {"a": 17.595, "b": 4.084, "c": 10.542, "beta": 105.27}, "sites": [["Ga", "4i", 0.0629, 0, 0.0825], ["Ga", "4i", 0.2604, 0, 0.6987], ["Ga", "4i", 0.3623, 0, 0.5829], ["Te", "4i", 0.0409, 0, 0.3254], ["Te", "4i", 0.3395, 0, 0.3248], ["Te", "4i", 0.345, 0, 0.9481]], "relaxed_in": "r²SCAN+rVV10", "starting_structure": "a measured one from the Crystallography Open Database"}, "notes_on_the_results": {"notes": ["Band gap in GLLB-SC, by GPAW, on the structure that r²SCAN+rVV10 gave: 1.63 eV, indirect, from the zone-boundary point k = (1, 0, −0.5) to a point near k = (0.95, 0, −0.29). At their nearest, the two edges' k-points lie 0.12 Å⁻¹ apart. The least direct gap is 1.65 eV, at a point near k = (1, 0, −0.39). Here k is in the reciprocal axes of the conventional cell.", "The Kohn–Sham levels lie 1.18 eV apart, and the derivative discontinuity raises the empty ones by 0.44 eV.", "Band gap in r²SCAN+rVV10 itself, by our DFT code in the ground state: 1.31 eV, indirect, from the zone-boundary point k = (1, 0, −0.5) to a point near k = (0.95, 0, −0.29)."]}, "run_times": {"this_calculation": ["GPAW, GLLB-SC ground state and band-edge search (12 atoms, 36 k-points): 3.6 min on 16 vCPUs (AMD EPYC)."]}}